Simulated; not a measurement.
{"formula": "Al2CrS4", "space_group": "P-1", "property": "effective masses", "method": {"name": "r²SCAN without spin–orbit coupling or phonons, as the bare bands' conductivity masses, averaged over each edge's carriers at 300 K", "program": "The DFT code and BoltzTraP2 26.3.1", "known_error": "We have no test on magnets, whose masses depend strongly on the functional."}, "notes": ["A carrier's mass is the harmonic mean over directions.", "The distance to the next band is the least at one k-point, among the states within 0.1 eV of the edge.", "The moments are held in their order, which a real crystal may have lost at 300 K. Another order, even of nearly the same energy, can halve or double a heavy mass.", "The remaining notes are on the crystal's structure and ground state.", "r²SCAN can choose the wrong magnetic order, or give one to a crystal that really has none."], "caution": "Some of these results are doubtful; see the notes after them.", "values": {"electron_mass_mₑ": 0.76, "electron_masses_by_direction_mₑ": {"at 5° from [1−11]": 0.3, "at 11° from [1−1−1]": 1.8, "at 26° from [110]": 9.4}, "electron_density_of_states_mass_mₑ": 2.0, "effective_density_of_conduction_states_at_300_K_per_cm3": 7.3e+19, "distance_to_the_next_conduction_band_of_its_spin_eV": 0.83, "hole_mass_mₑ": 1.1, "hole_masses_by_direction_mₑ": {"at 10° from [11−1]": 0.47, "at 26° from [1−11]": 2.2, "at 13° from [1−1−1]": 8.4}, "hole_density_of_states_mass_mₑ": 1.9, "effective_density_of_valence_states_at_300_K_per_cm3": 6.5e+19, "distance_to_the_next_valence_band_of_its_spin_eV": 1.0}, "structure": {"cell": {"a": 3.529, "b": 5.975, "c": 6.686, "alpha": 64.12, "beta": 78.97, "gamma": 88.15}, "sites": [["Al", "2i", 0.2506, 0.2504, 0.4719], ["Cr", "1a", 0, 0, 0], ["S", "2i", 0.1648, 0.8117, 0.7391], ["S", "2i", 0.3313, 0.6956, 0.2869]], "relaxed_in": "r²SCAN", "starting_structure": "a calculated one from the Alexandria database"}, "ground_state": {"method": "r²SCAN", "program": "dft", "energy_above_hull_meV_per_atom": 45, "magnetic_order": "antiferromagnetic"}, "notes_on_the_results": {"notes": ["The gap of these bands, 0.58 eV, is well under HSE06's, 2.11, but HSE06 can overstate the gaps of such compounds, so either may be the nearer.", "The real crystal may be a metal, without these band edges.", "The magnetic cell is twice as large as the crystal's primitive cell. That folds the bands, so the next band can be the same one, brought from another wavevector.", "The remaining notes are on the crystal's structure and ground state.", "The crystal's relaxation began in space group C2/m with 7 atoms in the primitive cell, and didn't keep that symmetry.", "Another structure of this formula, one from the Materials Project in space group Imma, lies 11 meV per atom below the crystal.", "Against the structure on which the magnetic orders were first compared, the lowest one's relaxation strains the crystal by up to 6.0% and shifts atoms by up to 0.12 Å.", "Without a U, the gap in r²SCAN of a compound with moments on an open d shell can be several times too narrow."]}, "run_times": {"this_property": ["r²SCAN single point with band energies, 6 runs (14 atoms, 180 k-points, spin-polarised): from 11 s (bands at 1 k-point) to 31 s (bands at 320 k-points) on 16 vCPUs (AMD EPYC), summing to 2.1 min.", "BoltzTraP2, band interpolation and Boltzmann transport (14 atoms, 4 bands, 639 irreducible k-points): 9 s on 4 vCPUs (AMD EPYC).", "Together these used 35 vCPU-minutes."]}}